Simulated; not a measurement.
{"material": "amorphous Zr₅₄Ta₂₇Hf₁₉ oxide", "nominal_atomic_percent": {"Hf": 6.06, "O": 68.1, "Ta": 8.61, "Zr": 17.22}, "how_its_cells_were_made": "The learned potential PET-MAD-S 1.6 cooled 6 melts of about 98 atoms (starting temperature 4100 to 4500 K) at 90 to 98 K/ps, with its pressure corrected to DFT's, to 45% of their starting temperature, and then to 300 K in a few ps. VASP, in r²SCAN+rVV10 without spin, then relaxed each glass's atoms and volume at 0 K. Springs kept the hot anions from pairing. So fast a quench leaves more disorder than a real glass has, and the composition may really crystallise or unmix.", "cell": "Number 6 of 6. One cell's values scatter about the glass's.", "atoms_in_the_cell": {"Hf": 6, "O": 66, "Ta": 8, "Zr": 17}, "structure": {"method": "A learned potential's quench, last relaxed in r²SCAN+rVV10 by our DFT code.", "cubic_cell_side_angstrom": 10.664, "positions_angstrom": {"Hf": [[1.45, 4.19, 0.5], [9.82, 6.81, 9.18], [9.09, 5.4, 5.63], [0.45, 7.74, 4.95], [4.81, 10.28, 7.98], [1.76, 1.84, 8.02]], "O": [[6.71, 0.51, 4.29], [7.88, 7.01, 8.9], [9.2, 1.27, 4.73], [2.38, 9.14, 10.56], [1.28, 2.58, 9.86], [5.24, 6.81, 7.09], [8.65, 5.64, 3.39], [8.12, 3.62, 6.77], [8.17, 9.6, 6.19], [0.26, 3.19, 7.4], [0.67, 7.23, 2.89], [3.59, 4.67, 3.83], [6.01, 5.81, 2.57], [2.77, 5.09, 9.68], [8.43, 5.54, 0.86], [9.8, 7.71, 0.42], [8.51, 2.86, 2.27], [6.62, 9.09, 8.04], [6.24, 3.38, 1.07], [9.16, 8.42, 2.73], [3.52, 8.62, 8.05], [2.77, 0.22, 7.29], [0.74, 2.35, 1.5], [1.47, 8.72, 6.41], [1.42, 3.63, 3.62], [5.35, 1.13, 6.43], [3.12, 9.61, 4.76], [0.17, 4.95, 2.01], [7.07, 8.52, 4.14], [4.85, 6.6, 9.74], [7.15, 5.89, 5.6], [4.91, 9.81, 2.96], [2.85, 3.48, 7.77], [3.26, 3.12, 1.12], [5.16, 9.34, 6.03], [5.09, 9.53, 9.92], [1.35, 7.19, 9.15], [2.59, 0.51, 1.82], [6.66, 3.61, 3.76], [0.06, 9.69, 4.5], [8.35, 1.3, 7.63], [2.46, 7.02, 4.54], [0.41, 0.89, 6.6], [5.68, 1.28, 8.9], [4.24, 7.97, 1.32], [2.44, 5.83, 1.5], [7.04, 8.24, 1.17], [0.8, 0.28, 9.18], [4.78, 1.79, 3.39], [8.2, 0.12, 2.26], [5.54, 0.93, 1.02], [8.06, 9.81, 10.09], [0.15, 5.06, 9.85], [5.03, 7.09, 4.62], [3.26, 0.97, 10.04], [10.54, 10.46, 0.89], [10.16, 5.82, 7.39], [10.09, 8.74, 8.36], [5.24, 4.05, 6.46], [1.04, 1.16, 3.8], [2.75, 6.04, 7.05], [5.56, 3.77, 9.03], [9.81, 3.59, 4.95], [0.42, 5.67, 4.85], [3.09, 1.37, 5.0], [9.22, 7.45, 5.49]], "Ta": [[1.61, 0.02, 5.3], [9.69, 6.56, 2.08], [8.94, 9.46, 1.06], [1.85, 5.54, 3.44], [9.51, 2.28, 6.38], [4.76, 0.25, 4.71], [7.35, 4.55, 2.07], [1.39, 0.9, 0.31]], "Zr": [[8.58, 9.91, 4.25], [10.26, 2.54, 3.27], [6.34, 2.61, 7.45], [4.82, 2.43, 10.49], [5.44, 4.98, 4.64], [6.4, 7.96, 9.89], [6.71, 1.65, 2.6], [3.59, 7.79, 6.09], [4.41, 5.22, 8.09], [2.8, 2.27, 3.03], [6.8, 7.86, 6.06], [1.57, 9.14, 8.52], [5.7, 7.88, 2.79], [1.32, 4.98, 8.04], [4.09, 10.03, 0.95], [3.02, 7.05, 10.59], [8.52, 9.98, 8.1]]}}, "density": {"method": "The volume that VASP's r²SCAN+rVV10 gave after the learned potential's quench.", "known_error": "It was 4% from the measured density (root mean square) in 45 oxide glasses and dense films.", "g_per_cm3": 7.02}, "thermal_conductivity": {"method": "Calculated by the harmonic theory of Allen and Feldman, in r²SCAN+rVV10 without spin, by our plane-wave PAW DFT code. That relaxed the cell's atoms again at its volume, to 0.003 eV/Å, and found its force constants by perturbation theory, at 500 eV and Γ. They were interpolated to 4×4×4 wavevectors, with the long-ranged forces of the Born charges. A mode's diffusivity sums its couplings to the others by the heat flux, and we gave that sum's delta function a Gaussian's standard deviation of 1.2 meV, which is four spacings of the lower half of the modes. The modes have Bose–Einstein statistics, and the structure is frozen at every temperature. Anharmonicity, the long free paths of sound waves, any electrons' heat and a film's interfaces are left out.", "known_error": "It usually reads low, and it failed its check on films. For about 55 bulk oxide glasses at room temperature, it gave a median 0.8 of the measured value, and 0.65 to 1.1 for eight in ten. About a quarter of those were measured as diffusivities, which we multiplied by our own heat capacities. For 19 oxide and nitride films the median was 0.8 too, but that range was 0.5 to 1.6, and it predicted the changes between one laboratory's films no better than assuming none. In–Zn and In–Ga–Zn oxides read 0.45 to 0.75, and no oxide of Hf or Zr could be checked. Other temperatures are nearly unchecked, and the cold values can be much lower still, as Si₃N₄'s was at 100 K.", "at_300_k_w_per_m_k": 0.893, "along_x_y_and_z_at_300_k_w_per_m_k": [0.9, 0.925, 0.853], "by_temperature_w_per_m_k": {"100 K": 0.405, "150 K": 0.588, "200 K": 0.725, "250 K": 0.823, "300 K": 0.893, "400 K": 0.98, "500 K": 1.03, "600 K": 1.06}}, "dielectric_response": {"method": "Perturbation theory in r²SCAN+rVV10 by our DFT code, on a shifted 2×2×2 mesh, with the ions' part from the harmonic modes at Γ. One soft mode can dominate that part in a cell.", "known_error": "These weren't themselves checked against measurements. In 356 oxide cells both constants were a median 2% above those of a method in VASP, whose static constant erred by about 25% against measured oxides. That one was 1.6 to 1.8 times too high for five of nine films with much La or Zr, and only 0.4 to 0.6 of the four highest measured constants, those of Nb₂O₅, SrTa₂O₆, LaLuO₃ and a bismuth borate.", "electronic_dielectric_constant": 4.66, "static_dielectric_constant": 20.2, "mean_born_charges_e": {"Hf": 5.11, "O": -2.57, "Ta": 6.16, "Zr": 5.28}}, "run_times": ["r²SCAN+rVV10 relaxation, perturbation theory with a field and Allen–Feldman sums in our DFT code (97 atoms): 655 s on 16 vCPUs (AMD EPYC)."]}